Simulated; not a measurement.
{"material": "P2₁/m TaSe₃(001) on Fm-3m VN(100)", "family": "joints between two conductors", "design": {"substrate": "VN", "film": "TaSe3", "fit": 1}, "method": "One abrupt interface between two stoichiometric slabs in vacuum, at 0 K, with the film strained to the substrate. Indices are on the axes of each space group's standard setting. Each crystal was relaxed beforehand in r²SCAN+rVV10 in VASP. The learned potential PET-MAD ranked its faces and endings, and with D3 chose the arrangement, and but for magnetic metals and some other magnets set the film's thinning and inner displacements and each slab's far face, which DFT holds as they are. r²SCAN+rVV10 in our DFT code (PAW, 480 eV, dipole correction) relaxed up to 6 Å on each side of the interface, and the same atoms of each slab alone, for up to three pairs of endings. The values are those of the pair with the highest work of separation less the cost of its two cuts, which is the potential's less what the bare slabs gain in DFT.", "check_against_measurements": {"summary": "The works were compared with published values for 30 pairs. The 6 pairs of solid elements, whose values rest on estimated surface energies, were 0.27 J/m² off (root mean square), but the 24 of a metal on a carbide, nitride or boride, mostly measured as liquid drops and then raised by 28% (the median by which the solid metals' calculated surface energies exceed their liquids' measured surface tensions), were 1.3 J/m² too high on average, and their differences hardly beat predicting none (1.15 against 1.26 J/m²). The work functions of 41 faces, nearly all of elements, were 0.31 eV off, and 0.11 eV too low on average. Works between other compounds, and the distance, are unchecked. About a fifth of the library was added after this comparison: most of its magnets, ordered alloys and semimetals, every crystal of over 24 atoms, and those with Pr, Nd or a noble gas.", "properties": {"work of separation": {"bar": "missed, with an error in a change of 1.18 J/m², against a bar of 0.45 and 1.44 for predicting no change", "least_change_taken_as_resolved": "1.45 J/m²"}, "contact potential": {"bar": "missed, with an error in a change of 0.41 eV, against a bar of 0.30 and 0.82 for predicting no change", "least_change_taken_as_resolved": "0.45 eV"}}}, "warnings": ["VN is taken to have no magnetic order, and so has no spin here, whether or not r²SCAN would give it a moment.", "Nothing tests how far the two crystals would react in time, or whether this interface could be grown. Other faces, endings or oxygen contents can give very different values."], "caution": "Some of these results are doubtful; see the notes after them.", "substrate": {"formula": "VN", "space_group": "Fm-3m", "lattice_lengths_A": [4.099, 4.099, 4.099], "face": "(100)", "cells_in_the_ending": 1, "outer_planes_before_relaxing": "VN, VN at 2.0 Å", "on_the_relaxed_bare_face": "each element's outermost atom lies at a depth of 0.0 Å for N and 0.3 Å for V", "bare_work_function_eV": 3.76}, "film": {"formula": "TaSe3", "space_group": "P2_1/m", "lattice_lengths_A": [9.876, 3.516, 10.539], "face": "(001)", "cells_in_the_ending": 1, "outer_planes_before_relaxing": "Se, Se₂ at 0.6 Å, Ta at 1.1 Å, Ta at 2.5 Å", "on_the_relaxed_bare_face": "each element's outermost atom lies at a depth of 0.0 Å for Se and 1.5 Å for Ta", "note": "The lattice lengths are the unstrained crystal's, and the bare levels the strained film's.", "bare_work_function_eV": 5.69}, "fit": "3 cells of TaSe₃(001) on 12 of VN(100), with [010] along [01-5], in 100.8 Å² and 240 atoms; the film is strained by +1.2% and −4.4% in the plane and +2.4% along its normal", "values": {"work_of_separation_J_per_m2": 0.82, "shortest_distance_across_A": 2.56, "contact_potential_eV": 1.94}, "standard_errors": {}, "definitions": {"work_of_separation_J_per_m2": "The energy to part the interface into two relaxed slabs, with the film still strained.", "shortest_distance_across_A": "The shortest distance between an atom of the substrate and one of the film.", "contact_potential_eV": "The film's work function less the substrate's, on the bare faces that join."}, "search": ["the learned potential PET-MAD, with D3's dispersion, relaxed 32 placings, and has a work of separation of 1.02 J/m² for this one", "VN ends, before relaxing and in one cell of its face, in VN, VN at 2.0 Å", "TaSe₃ ends, before relaxing and in one cell of its face, in Se, Se₂ at 0.6 Å, Ta at 1.1 Å, Ta at 2.5 Å"], "other_endings": [], "bonding": "shortest distance across 2.56 Å (Se–V, the film's atom first); contacts within 1.17 times their covalent radii and 0.7 Å of both atoms' shortest: Se–V 6.0 per nm² at 2.56–3.12 Å, Ta–V 1.0 per nm² at 3.75 Å", "structure": {"cell_A": [[5.797, 8.696, 0.0], [-5.797, 8.696, 0.0], [0.0, 0.0, 46.08]], "symbols": "V N V N V N V N V N V N V N V N V N V N V N V N V N V N V N V N V N V N V N V N V N V N V N V N V N V N V N V N V N V N V N V N V N V N V N V N V N V N V N V N V N V N V N V N V N V N V N V N V N V N V N V N V N V N V N V N V N V N V N V N V N V N V N V N V N V N V N V N V N V N V N V N Se Se Se Ta Ta Se Se Se Se Se Se Ta Ta Se Se Se Se Se Se Ta Ta Se Se Se Se Se Se Ta Ta Se Se Se Se Se Se Ta Ta Se Se Se Se Se Se Ta Ta Se Se Se Se Se Se Ta Ta Se Se Se Se Se Se Ta Ta Se Se Se Se Se Se Ta Ta Se Se Se Se Se Se Ta Ta Se Se Se Se Se Se Ta Ta Se Se Se Se Se Se Ta Ta Se Se Se", "substrate_atoms": 144, "positions_from_the_learned_potential_A": [[-1.45, 7.25, 7.36], [-2.89, 8.7, 7.11], [-2.9, 5.79, 9.16], [-1.45, 7.24, 9.27], [-1.45, 7.25, 11.3], [-2.9, 5.8, 11.3], [-2.69, 5.86, 13.26], [-1.22, 7.23, 13.38], [-1.21, 7.18, 15.52], [-2.75, 5.81, 15.39], [-2.59, 5.79, 17.37], [-1.3, 7.25, 17.58], [-1.45, 10.15, 7.36], [-2.89, 11.6, 7.11], [-2.9, 8.69, 9.16], [-1.45, 10.14, 9.27], [-1.45, 10.15, 11.3], [-2.9, 8.7, 11.3], [-2.68, 8.59, 13.24], [-1.26, 10.09, 13.35], [-1.35, 10.12, 15.48], [-2.73, 8.63, 15.34], [-2.69, 8.7, 17.24], [-1.28, 10.15, 17.45], [-1.45, 13.05, 7.36], [2.9, 5.8, 7.11], [-2.9, 11.59, 9.16], [-1.45, 13.04, 9.27], [-1.45, 13.04, 11.3], [-2.9, 11.6, 11.3], [-2.56, 11.59, 13.21], [-1.26, 13.07, 13.34], [-1.4, 13.06, 15.46], [-2.68, 11.59, 15.31], [-2.8, 11.46, 17.36], [-1.2, 12.97, 17.39], [-4.35, 10.15, 7.36], [0.0, 2.9, 7.11], [0.0, 17.39, 9.16], [-4.34, 10.14, 9.27], [-4.35, 10.15, 11.3], [0.0, 0.0, 11.3], [-5.52, 8.73, 13.23], [-4.14, 10.16, 13.32], [-4.06, 10.22, 15.42], [-5.61, 8.75, 15.32], [0.08, 17.25, 17.35], [-4.23, 10.07, 17.32], [1.45, 4.35, 7.36], [0.0, 5.8, 7.11], [0.0, 2.9, 9.16], [1.45, 4.35, 9.27], [1.45, 4.35, 11.3], [-0.0, 2.9, 11.3], [0.17, 2.9, 13.27], [1.66, 4.31, 13.35], [1.75, 4.3, 15.52], [0.19, 2.91, 15.37], [0.14, 2.94, 17.27], [1.64, 4.35, 17.46], [1.45, 7.25, 7.36], [0.0, 8.7, 7.11], [0.0, 5.79, 9.16], [1.45, 7.24, 9.27], [1.45, 7.25, 11.3], [-0.0, 5.8, 11.3], [0.32, 5.76, 13.22], [1.61, 7.25, 13.38], [1.5, 7.25, 15.57], [0.24, 5.75, 15.39], [0.14, 5.85, 17.41], [1.61, 7.28, 17.49], [1.45, 10.15, 7.36], [0.0, 11.6, 7.11], [0.0, 8.69, 9.16], [1.45, 10.14, 9.27], [1.45, 10.15, 11.3], [0.0, 8.7, 11.3], [0.29, 8.73, 13.24], [1.67, 10.17, 13.38], [1.69, 10.24, 15.5], [0.18, 8.73, 15.39], [0.03, 8.65, 17.36], [1.62, 10.15, 17.55], [1.45, 13.05, 7.36], [0.0, 14.5, 7.11], [0.0, 11.59, 9.16], [1.45, 13.04, 9.27], [1.45, 13.04, 11.3], [-0.0, 11.6, 11.3], [0.21, 11.57, 13.26], [1.68, 13.01, 13.35], [1.65, 12.9, 15.45], [0.15, 11.58, 15.37], [0.37, 11.63, 17.35], [1.68, 13.08, 17.42], [-4.35, 7.25, 7.36], [-5.79, 8.7, 7.11], [0.0, 14.49, 9.16], [-4.34, 7.24, 9.27], [-4.35, 7.25, 11.3], [-0.0, 14.49, 11.3], [0.29, 14.43, 13.23], [-4.18, 7.23, 13.35], [-4.35, 7.25, 15.43], [0.17, 14.42, 15.33], [0.15, 14.54, 17.25], [-4.17, 7.23, 17.36], [4.35, 7.25, 7.36], [2.9, 8.7, 7.11], [2.9, 5.79, 9.16], [4.35, 7.24, 9.27], [4.35, 7.25, 11.3], [2.9, 5.8, 11.3], [3.08, 5.86, 13.26], [4.55, 7.24, 13.35], [4.59, 7.26, 15.47], [3.06, 5.85, 15.37], [3.25, 5.7, 17.39], [4.47, 7.23, 17.47], [4.35, 10.15, 7.36], [2.9, 11.6, 7.11], [2.9, 8.69, 9.16], [4.35, 10.14, 9.27], [4.35, 10.15, 11.3], [2.9, 8.7, 11.3], [3.07, 8.62, 13.25], [4.53, 10.09, 13.36], [4.49, 10.06, 15.51], [3.04, 8.66, 15.4], [3.03, 8.82, 17.34], [4.53, 10.15, 17.52], [-1.45, 4.35, 7.36], [-2.89, 5.8, 7.11], [2.9, 11.59, 9.16], [-1.45, 4.35, 9.27], [-1.45, 4.35, 11.3], [2.9, 11.6, 11.3], [3.26, 11.59, 13.21], [-1.25, 4.4, 13.37], [-1.25, 4.47, 15.52], [3.17, 11.6, 15.35], [3.1, 11.55, 17.3], [-1.25, 4.34, 17.55], [-0.31, 6.73, 38.97], [-2.87, 8.46, 38.15], [1.58, 2.78, 37.81], [-0.33, 8.85, 37.5], [-4.37, 9.5, 36.1], [-0.49, 6.84, 35.82], [0.83, 3.33, 35.53], [-1.87, 9.91, 35.41], [-4.28, 9.46, 33.34], [-1.2, 7.34, 33.25], [0.21, 3.85, 32.88], [-1.79, 9.86, 32.65], [0.05, 1.88, 31.18], [-1.94, 7.84, 30.94], [-3.21, 10.93, 30.6], [-0.32, 4.27, 30.05], [0.39, 1.71, 28.37], [-0.59, 6.63, 27.82], [-1.85, 9.72, 27.48], [0.02, 4.09, 27.25], [-2.01, 7.71, 25.76], [-0.15, 2.13, 25.55], [-2.61, 10.24, 25.16], [0.47, 8.11, 25.08], [-1.91, 7.63, 23.0], [-0.79, 2.63, 22.93], [-3.32, 10.75, 22.72], [0.59, 8.02, 22.27], [-3.41, 8.79, 21.05], [-1.57, 3.16, 20.54], [-0.93, 9.18, 20.3], [-3.6, 11.15, 19.8], [-2.24, 3.83, 38.97], [0.99, 14.26, 38.15], [5.45, 8.58, 37.81], [-2.26, 5.95, 37.5], [-0.5, 15.3, 36.1], [-2.42, 3.94, 35.82], [4.7, 9.13, 35.53], [-3.8, 7.02, 35.41], [-0.42, 15.25, 33.34], [2.66, 13.14, 33.25], [4.07, 9.64, 32.88], [-3.72, 6.97, 32.65], [3.92, 7.68, 31.18], [1.92, 13.64, 30.94], [-5.14, 8.03, 30.6], [3.55, 10.06, 30.05], [4.25, 7.5, 28.37], [3.27, 12.43, 27.82], [-3.79, 6.82, 27.48], [3.88, 9.89, 27.25], [1.85, 13.5, 25.76], [3.72, 7.92, 25.55], [-4.54, 7.34, 25.16], [-1.46, 5.21, 25.08], [1.93, 13.44, 22.98], [3.1, 8.43, 22.95], [-5.2, 7.86, 22.71], [-1.36, 5.14, 22.26], [0.35, 14.63, 21.02], [2.37, 8.97, 20.56], [-2.96, 6.25, 20.2], [0.16, 17.01, 19.86], [1.62, 9.63, 38.97], [-0.94, 11.36, 38.15], [3.52, 5.68, 37.81], [1.61, 11.74, 37.5], [-2.43, 12.4, 36.1], [1.44, 9.74, 35.82], [2.77, 6.23, 35.53], [0.06, 12.81, 35.41], [-2.35, 12.35, 33.34], [0.73, 10.24, 33.25], [2.14, 6.75, 32.88], [0.14, 12.76, 32.65], [1.98, 4.78, 31.18], [-0.01, 10.74, 30.94], [-1.28, 13.83, 30.6], [1.62, 7.16, 30.05], [2.32, 4.6, 28.37], [1.34, 9.53, 27.82], [0.08, 12.62, 27.48], [1.95, 6.99, 27.25], [-0.08, 10.6, 25.76], [1.78, 5.03, 25.55], [-0.67, 13.14, 25.16], [2.41, 11.01, 25.08], [0.01, 10.53, 23.02], [1.14, 5.52, 22.97], [-1.38, 13.7, 22.75], [2.49, 10.94, 22.29], [-1.54, 11.74, 21.11], [0.34, 6.07, 20.47], [0.84, 12.11, 20.21], [-1.95, 14.14, 19.94]], "relaxed_positions_A": [[-1.45, 7.25, 7.36], [-2.89, 8.7, 7.11], [-2.9, 5.79, 9.16], [-1.45, 7.24, 9.27], [-1.45, 7.25, 11.3], [-2.9, 5.8, 11.3], [-2.93, 5.9, 13.26], [-1.42, 7.24, 13.38], [-1.34, 7.23, 15.54], [-2.94, 5.81, 15.42], [-2.78, 5.78, 17.41], [-1.47, 7.23, 17.61], [-1.45, 10.15, 7.36], [-2.89, 11.6, 7.11], [-2.9, 8.69, 9.16], [-1.45, 10.14, 9.27], [-1.45, 10.15, 11.3], [-2.9, 8.7, 11.3], [-2.99, 8.49, 13.28], [-1.54, 10.11, 13.39], [-1.57, 10.16, 15.53], [-2.89, 8.59, 15.36], [-2.9, 8.63, 17.29], [-1.5, 10.16, 17.55], [-1.45, 13.05, 7.36], [2.9, 5.8, 7.11], [-2.9, 11.59, 9.16], [-1.45, 13.04, 9.27], [-1.45, 13.04, 11.3], [-2.9, 11.6, 11.3], [-2.75, 11.62, 13.25], [-1.42, 13.1, 13.36], [-1.56, 13.01, 15.51], [-2.94, 11.68, 15.38], [-2.88, 11.42, 17.41], [-1.36, 12.96, 17.49], [-4.35, 10.15, 7.36], [0.0, 2.9, 7.11], [0.0, 17.39, 9.16], [-4.34, 10.14, 9.27], [-4.35, 10.15, 11.3], [0.0, 0.0, 11.3], [-5.9, 8.85, 13.24], [-4.34, 10.14, 13.35], [-4.14, 10.18, 15.42], [-5.77, 8.76, 15.36], [-0.09, 17.25, 17.4], [-4.41, 10.1, 17.34], [1.45, 4.35, 7.36], [0.0, 5.8, 7.11], [0.0, 2.9, 9.16], [1.45, 4.35, 9.27], [1.45, 4.35, 11.3], [0.0, 2.9, 11.3], [-0.08, 2.83, 13.28], [1.48, 4.29, 13.36], [1.39, 4.53, 15.51], [0.0, 2.91, 15.4], [-0.15, 2.86, 17.31], [1.46, 4.37, 17.42], [1.45, 7.25, 7.36], [0.0, 8.7, 7.11], [0.0, 5.79, 9.16], [1.45, 7.24, 9.27], [1.45, 7.25, 11.3], [0.0, 5.8, 11.3], [0.16, 5.78, 13.24], [1.36, 7.29, 13.42], [1.4, 7.13, 15.6], [-0.09, 5.77, 15.39], [0.1, 5.92, 17.39], [1.46, 7.33, 17.56], [1.45, 10.15, 7.36], [0.0, 11.6, 7.11], [0.0, 8.69, 9.16], [1.45, 10.14, 9.27], [1.45, 10.15, 11.3], [0.0, 8.7, 11.3], [-0.08, 8.86, 13.26], [1.46, 10.15, 13.39], [1.51, 10.27, 15.52], [0.0, 8.73, 15.46], [-0.24, 8.74, 17.41], [1.39, 10.19, 17.56], [1.45, 13.05, 7.36], [0.0, 14.5, 7.11], [0.0, 11.59, 9.16], [1.45, 13.04, 9.27], [1.45, 13.04, 11.3], [0.0, 11.6, 11.3], [-0.06, 11.51, 13.26], [1.5, 12.98, 13.38], [1.42, 12.94, 15.52], [-0.08, 11.56, 15.4], [0.18, 11.74, 17.4], [1.56, 13.1, 17.54], [-4.35, 7.25, 7.36], [-5.79, 8.7, 7.11], [0.0, 14.49, 9.16], [-4.34, 7.24, 9.27], [-4.35, 7.25, 11.3], [0.0, 14.49, 11.3], [0.15, 14.42, 13.28], [-4.45, 7.25, 13.37], [-4.53, 7.29, 15.48], [-0.0, 14.42, 15.39], [0.01, 14.48, 17.34], [-4.35, 7.23, 17.44], [4.35, 7.25, 7.36], [2.9, 8.7, 7.11], [2.9, 5.79, 9.16], [4.35, 7.24, 9.27], [4.35, 7.25, 11.3], [2.9, 5.8, 11.3], [2.83, 5.88, 13.25], [4.35, 7.26, 13.37], [4.44, 7.26, 15.49], [2.91, 5.83, 15.4], [3.16, 5.74, 17.42], [4.32, 7.24, 17.52], [4.35, 10.15, 7.36], [2.9, 11.6, 7.11], [2.9, 8.69, 9.16], [4.35, 10.14, 9.27], [4.35, 10.15, 11.3], [2.9, 8.7, 11.3], [2.79, 8.54, 13.26], [4.26, 10.1, 13.4], [4.41, 10.04, 15.54], [2.88, 8.67, 15.45], [2.78, 8.86, 17.38], [4.3, 10.11, 17.6], [-1.45, 4.35, 7.36], [-2.89, 5.8, 7.11], [2.9, 11.59, 9.16], [-1.45, 4.35, 9.27], [-1.45, 4.35, 11.3], [2.9, 11.6, 11.3], [3.07, 11.61, 13.24], [-1.42, 4.41, 13.38], [-1.59, 4.31, 15.53], [2.94, 11.56, 15.4], [2.98, 11.62, 17.39], [-1.39, 4.37, 17.57], [-0.53, 6.73, 39.07], [-3.09, 8.46, 38.25], [1.37, 2.77, 37.91], [-0.55, 8.84, 37.6], [-4.59, 9.5, 36.19], [-0.71, 6.83, 35.92], [0.61, 3.32, 35.63], [-2.09, 9.91, 35.51], [-4.5, 9.45, 33.44], [-1.42, 7.33, 33.35], [-0.01, 3.84, 32.98], [-2.01, 9.86, 32.75], [-0.17, 1.88, 31.28], [-2.16, 7.84, 31.04], [-3.43, 10.93, 30.7], [-0.54, 4.26, 30.14], [0.17, 1.7, 28.47], [-0.81, 6.62, 27.92], [-2.07, 9.72, 27.58], [-0.2, 4.09, 27.35], [-2.23, 7.7, 25.86], [-0.37, 2.12, 25.65], [-2.83, 10.23, 25.26], [0.26, 8.1, 25.18], [-2.12, 7.61, 23.1], [-1.0, 2.63, 23.09], [-3.5, 10.73, 22.78], [0.38, 8.02, 22.36], [-3.61, 8.79, 21.09], [-1.82, 3.18, 20.6], [-1.14, 9.17, 20.37], [-3.81, 11.16, 19.83], [-2.46, 3.83, 39.07], [0.77, 14.25, 38.25], [5.23, 8.57, 37.91], [-2.48, 5.94, 37.6], [-0.72, 15.29, 36.19], [-2.64, 3.93, 35.92], [4.48, 9.12, 35.63], [-4.02, 7.01, 35.51], [-0.64, 15.25, 33.44], [2.44, 13.13, 33.35], [3.85, 9.64, 32.98], [-3.94, 6.96, 32.75], [3.7, 7.67, 31.28], [1.7, 13.64, 31.04], [-5.36, 8.03, 30.7], [3.33, 10.06, 30.14], [4.03, 7.5, 28.47], [3.05, 12.42, 27.92], [-4.01, 6.82, 27.58], [3.66, 9.88, 27.35], [1.63, 13.5, 25.86], [3.5, 7.92, 25.65], [-4.76, 7.33, 25.26], [-1.68, 5.2, 25.18], [1.73, 13.42, 23.08], [2.88, 8.43, 23.08], [-5.4, 7.84, 22.78], [-1.57, 5.12, 22.34], [0.15, 14.62, 21.08], [2.13, 8.98, 20.64], [-3.16, 6.26, 20.31], [-0.05, 17.03, 19.95], [1.4, 9.62, 39.07], [-1.16, 11.36, 38.25], [3.3, 5.67, 37.91], [1.39, 11.74, 37.6], [-2.65, 12.4, 36.19], [1.22, 9.73, 35.92], [2.55, 6.22, 35.63], [-0.15, 12.81, 35.51], [-2.57, 12.35, 33.44], [0.51, 10.23, 33.35], [1.92, 6.74, 32.98], [-0.08, 12.76, 32.75], [1.76, 4.78, 31.28], [-0.23, 10.74, 31.04], [-1.5, 13.82, 30.7], [1.4, 7.16, 30.14], [2.1, 4.6, 28.47], [1.12, 9.52, 27.92], [-0.14, 12.62, 27.58], [1.73, 6.99, 27.35], [-0.3, 10.6, 25.86], [1.56, 5.02, 25.65], [-0.89, 13.13, 25.26], [2.19, 11.0, 25.18], [-0.19, 10.51, 23.11], [0.93, 5.52, 23.08], [-1.57, 13.65, 22.81], [2.31, 10.92, 22.37], [-1.75, 11.72, 21.14], [0.14, 6.08, 20.59], [0.64, 12.11, 20.29], [-2.14, 14.17, 20.02]], "largest_force_eV_per_A": 0.074}, "notes_on_the_results": {"warnings": ["In the joined cell, through much of the slab of TaSe₃, some distances between neighbours have changed by about 0.3 Å beyond any strain, so it may no longer have the structure that is named."]}, "run_times": ["structure search with the learned potential PET-MAD and D3 (240 atoms): 445 s on 16 vCPUs (Intel Xeon).", "r²SCAN+rVV10 relaxation of a slab in our DFT code, 5 runs (96 to 240 atoms): 243 to 3,766 s each on 16 vCPUs (AMD EPYC, Intel Xeon).", "r²SCAN+rVV10 single point of a slab in our DFT code (240 atoms): 598 s on 60 vCPUs (Intel Xeon).", "r²SCAN+rVV10 single point of a slab in our DFT code, 2 runs (96 to 144 atoms): 194 to 230 s each on 16 vCPUs (AMD EPYC, Intel Xeon)."]}